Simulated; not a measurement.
{"formula": "Ba2Sr6Pd", "space_group": "Fm-3m", "property": "orbital make-up of the electronic states", "method": {"name": "r²SCAN, with Löwdin's projections of the states", "program": "our DFT code", "known_error": "In our tests on 61 crystals, our DFT code and VASP agreed within 0.05 eV on a centre and 1 point on a share nine times in ten, but another choice of orbitals often changes a share by 10 to 60% of itself, and typically moves a centre by 0.1 eV, or by 0.3 for an early metal's d and 0.7 for a metal's p."}, "notes": ["Our DFT code projects the states on free atoms' orbitals, made orthogonal by Löwdin's method, and our own script averages over energy, so counts and shares are approximate.", "A shell's centre is the mean energy of the middle 80% of its filled states, over all its element's atoms, and its marks are the means around their 10% and 90% points. Its count includes its share of the bonds, so a formally empty shell has one too.", "Energies are from the Fermi level, and states are counted down to −12 eV, or −17 for Ba 5p. A shell may have gaps between its marks, so its centre is a mean and needn't be a level. Weight in a distant band can pull a mark far out, and the centre too.", "Densities of states are of both spins, and are converged to about 5%, except beside narrow peaks and in dips. Those at the Fermi level are averaged over about 0.1 eV, so beside a steep edge they take in its tail.", "The rest of the states lies in shells that aren't named, such as most elements' outer s, or in no orbital, as between the atoms. Most metals' empty p shells aren't projected on, so their neighbours' counts and shares take in part of that weight.", "The empty d shells of Ba and Sr are projected on for the shares, and not for the counts.", "The d shells of Ba and Sr are wide enough to take in part of the neighbours' states, so their weight at the Fermi level can be too high.", "These states are calculated without spin–orbit coupling, which would split Ba 5p."], "caution": "The crystal's structure or ground state is in some doubt; see the notes after the results.", "structure": {"cell": {"a": 12.393}, "sites": [["Ba", "8c", 0.25, 0.25, 0.25], ["Sr", "24e", 0.2448, 0, 0], ["Pd", "4a", 0, 0, 0]], "relaxed_in": "r²SCAN", "starting_structure": "a calculated one from the Alexandria database"}, "values": {"filled_shells": {"Ba 5p": {"electrons_per_atom": 6.0, "centre_eV": -14.81, "lower_mark_eV": -14.9, "upper_mark_eV": -14.8}, "Pd 4d": {"electrons_per_atom": 9.7, "centre_eV": -3.05, "lower_mark_eV": -3.1, "upper_mark_eV": -3.0}}, "states_at_the_fermi_level_per_eV_per_atom": 0.69, "mean_states_per_eV_per_atom_in_ranges_from_the_fermi_level": {"−1.5 to 0 eV": 0.8, "−0.3 to 0 eV": 0.85, "0 to 0.3 eV": 1.02, "0 to 1.5 eV": 1.56}, "shares_at_the_fermi_level_percent": {"Sr 4d": 51, "Ba 5d": 30, "the rest": 19}, "states_at_the_fermi_level_per_eV_per_atom_of_its_element": {"Ba 5d": 0.92, "Sr 4d": 0.53, "Pd 4d": 0.019}}, "ground_state": {"method": "r²SCAN", "program": "our DFT code", "energy_above_hull_meV_per_atom": 4, "magnetic_order": "ferromagnetic", "kind_of_order_is_decided_in_this_method": false}, "notes_on_the_results": {"notes": ["Within 1.5 eV of the Fermi level the density of states, per eV and atom and averaged over about 0.1 eV, is highest (2.21) at +1.35 eV. Within 1.5 eV of the Fermi level it is lowest (0.46) at the lower end of that range.", "The remaining notes are on the crystal's structure and ground state.", "The magnetic order is undecided, since no order with opposed spins was tried. DFT often gives a metal weak moments that the real one lacks, so this one's may not be real."]}, "run_times": {"this_property": ["Our DFT code, r²SCAN single point with density of states, 6 runs (9 atoms, 9×9×9 k-mesh for the density of states, spin-polarised): from 36 s (5×5×5 k-mesh) to 79 s (8×8×8 k-mesh) on 16 vCPUs (AMD EPYC), summing to 5.5 min.", "Of these, the runs added for the analysis of the shells (methods run: r²SCAN) used 46 vCPU-minutes.", "Of these, the runs added for the analysis of the Fermi level (methods run: r²SCAN) used 42 vCPU-minutes.", "A calculation may also rest on runs that weren't added for it."]}}